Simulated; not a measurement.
{"formula": "Rb2CeBiSe4", "space_group": "P2/m", "property": "Bader charges", "method": {"name": "r²SCAN+rVV10, with Bader's analysis of the density", "program": "our DFT code", "known_error": "In our tests on over 100 crystals, our DFT code's and VASP's mean charges of an element differed by 0.01 e in the median, and by about 0.3 e at most, in perchlorates, where our DFT code's match a calculation with all the electrons."}, "notes": ["Sites are numbered by element in the order of the structure's list, and are given only where an element's atoms differ by 0.05 e or more.", "A Bader charge is not an oxidation state: in a salt it's usually smaller, and in an alloy it also counts how the atoms share the space.", "Our own script averages the atoms' charges, and gives any maximum of the density on a bond between two like atoms of a non-metal or metalloid to those atoms.", "The values leave out spin–orbit coupling.", "The remaining notes are on the crystal's structure and ground state.", "r²SCAN leaves the 4f electron of trivalent Ce at the Fermi level, which can make an insulator a metal. A partly filled 4f shell has several states in r²SCAN, and a calculation can end in one that is up to 0.1 eV per atom above the lowest.", "The ground state leaves out spin–orbit coupling, which may narrow or close its gap.", "Beside the open 4f shell of trivalent Ce, Eu or Yb, the gap in r²SCAN+rVV10 usually opens at the 4f levels, and was 4 to 8 times too narrow in our tests on five oxides.", "r²SCAN+rVV10 can choose the wrong magnetic order, or give one to a crystal that really has none."], "caution": "Some of these results are doubtful; see the notes after them.", "structure": {"cell": {"a": 7.522, "b": 4.344, "c": 8.287, "beta": 107.57}, "sites": [["Rb", "1a", 0, 0, 0], ["Rb", "1e", 0.5, 0.5, 0], ["Ce", "1f", 0, 0.5, 0.5], ["Bi", "1g", 0.5, 0, 0.5], ["Se", "2m", 0.2365, 0, 0.7041], ["Se", "2n", 0.267, 0.5, 0.2956]], "relaxed_in": "r²SCAN+rVV10", "starting_structure": "a calculated one from the Alexandria database"}, "values": {"mean_charges_e": null}, "ground_state": {"method": "r²SCAN+rVV10", "program": "our DFT code", "energy_above_hull_meV_per_atom": 0, "magnetic_order": "antiferromagnetic", "kind_of_order_is_decided_in_this_method": false}, "notes_on_the_results": {"notes": ["A run for this analysis departs from the ground state's: the energy differs by over 25 meV per atom. So one of the two isn't converged, or they are in different states. For that reason its figures, which follow, don't count as the crystal's values.", "Bader charges, in e, as each element's mean: Rb +0.79, Ce +1.82, Bi +1.19 and Se −1.15.", "Where an element's atoms differ, their charges by site are: Se1 −1.20 and Se2 −1.09.", "The atoms' regions have mean volumes, in Å³, of: Rb 28.7, Ce 21.5, Bi 24.4 and Se 38.7.", "The remaining notes are on the crystal's structure and ground state.", "The magnetic order is undecided, since the states that were compared may fill their orbitals differently."]}, "run_times": {"this_property": ["Our DFT code, r²SCAN+rVV10 single point with Bader charges (16 atoms, 80 k-points, spin-polarised): 3.0 min on 16 vCPUs (Intel Xeon)."]}}